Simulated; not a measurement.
{"material": "amorphous Nb₀.₈Ba₀.₂O₂.₂ on monolayer WS₂", "family": "amorphous insulators on monolayer channels", "design": {"channel": "WS2", "host": "Nb", "guest": "Ba", "share": 0.2, "nitrogen": 0}, "what": "one periodic stack of amorphous Nb₀.₈Ba₀.₂O₂.₂ and monolayer WS₂, with two interfaces", "formula": "Ba7Nb28W12H8O81S24", "method": "A stack is periodic, with one perfect trigonal prismatic sheet of 12 formula units between the two faces of a film of the insulator. The film was melted and quenched alone by the learned potential PET-MAD, with every mass set to 25 u, and four hydrogens on each face, which extra anions balance (two H₂O in an oxide). Restraints kept it within 21 Å, the anions apart, and each hydrogen on an anion near its face. That potential, with D3's dispersion, laid the sheet on the film and set the stack's height. Then r²SCAN+rVV10 relaxed its atoms for up to about eight steps at Γ, and r²SCAN at one other k-point lined up the sheet and the film's middle by the potentials at their atoms. The insulator's edges are medians over 6 cells of the glass alone, which PET-MAD quenched and r²SCAN relaxed. They are from PBE0 with 1/ε∞ of exact exchange, in one snapshot of PET-MAD's zero-point and 300 K vibrations. The sheet is cut from the 2H crystal, as r²SCAN+rVV10 relaxes that. Its edges are the free sheet's in HSE06, each moved as spin–orbit coupling moves r²SCAN's. The code is our DFT code, but for the crystal, the spin–orbit shifts and the glass's ε∞, which are VASP's.", "check_against_measurements": {"summary": "This method failed its check, against 20 barriers for holes by photoemission on MoS₂ and WS₂ of one or more layers. A change of insulator was 1.31 eV off (root mean square), where 0.5 was allowed and predicting no change gives 1.28. The values were 1.0 eV off, and the worst, one each of TiO₂ and ZnO, 2.5 eV. Three changes of channel on silica were 0.95 eV off, against 0.57. Six conduction edges by internal photoemission were from 0.4 eV too low to 1.4 eV too high. These figures are from before hydrogen was tethered to the anions in the melt. The channel's gap, which the barrier for electrons subtracts, is unchecked, as are the density, the permittivity and the bonds.", "properties": {}}, "caveats": ["The barriers rest on the dipoles of the film's faces, which the potential and the assumed amount of hydrogen set, and the standard errors leave that out. The potential feels no long-range field, and nothing keeps a film unpolarised. So a stack's barriers are for the film's middle, between faces whose own can differ by 2 eV. An insulator that is grown on a sheet may meet it quite differently, and its screening of the sheet's gap isn't included.", "A stack has a gap if r²SCAN gives it over 0.3 eV at its one k-point. The others are averaged in, and the mean is unsound if they are the majority.", "By our own rule, a cell is partly crystallised if its cations' strongest Bragg peak is over half a perfect crystal's. Glassy ones have 0.15 to 0.4 of it, and some lie between.", "The hybrid's gaps of these glasses can miss those of real films by about 2 eV either way. Silica's is 9.9 eV against a measured 8.9 (Afanas'ev and Stesmans, 2000).", "The quick quench leaves defects in some films, such as molecules of water, or silicon with under four anions."], "this_stack": {"electron_barrier_ev": 1.016, "hole_barrier_ev": 2.34, "r2scan_gap_at_one_k_point_ev": 2.471}, "mean_of_all_stacks": {"electron_barrier_ev": 0.543, "hole_barrier_ev": 2.809, "percent_with_a_gap": 100.0}, "partly_crystallised": false, "strongest_bragg_peak_of_the_cations": 0.19, "closest_pair_across_without_hydrogen": {"atoms": "S–O", "angstrom": 2.98}, "hydrogens_on_no_anion": 0, "oxygens_with_two_or_more_hydrogens": 1, "quench_ps": 13.8, "structure_from_learned_potential": {"lattice_angstrom": [[10.97, 0.0, 0.0], [-5.485, 9.5, 0.0], [0.0, 0.0, 26.67]], "sites_fractional": [["W", 0.1747, 0.6838, 0.0474], ["S", 0.8412, 0.3504, 0.9884], ["S", 0.8417, 0.3497, 0.1054], ["W", 0.3423, 0.0174, 0.0464], ["S", 0.0081, 0.6825, 0.9887], ["S", 0.0085, 0.6844, 0.1057], ["W", 0.1745, 0.1848, 0.0458], ["S", 0.8405, 0.8488, 0.9884], ["S", 0.8427, 0.851, 0.1057], ["W", 0.342, 0.5167, 0.0474], ["S", 0.0067, 0.1832, 0.9876], ["S", 0.0086, 0.1838, 0.1051], ["W", 0.5087, 0.8501, 0.0476], ["S", 0.1755, 0.5173, 0.9889], ["S", 0.1742, 0.5168, 0.1055], ["W", 0.5082, 0.35, 0.0471], ["S", 0.1747, 0.0159, 0.9876], ["S", 0.1745, 0.0187, 0.1035], ["W", 0.6751, 0.6832, 0.048], ["S", 0.3429, 0.352, 0.988], ["S", 0.3403, 0.3492, 0.1053], ["W", 0.8414, 0.0167, 0.0469], ["S", 0.5092, 0.6833, 0.9898], ["S", 0.5075, 0.6833, 0.1065], ["W", 0.675, 0.1835, 0.047], ["S", 0.3428, 0.8501, 0.989], ["S", 0.3411, 0.851, 0.1056], ["W", 0.8417, 0.5163, 0.0473], ["S", 0.5088, 0.1842, 0.988], ["S", 0.5075, 0.183, 0.1054], ["W", 0.0074, 0.8493, 0.0466], ["S", 0.6758, 0.5174, 0.9889], ["S", 0.6751, 0.516, 0.1062], ["W", 0.0073, 0.3494, 0.0467], ["S", 0.6739, 0.0159, 0.9885], ["S", 0.675, 0.0172, 0.1058], ["Nb", 0.5165, 0.0741, 0.6149], ["Nb", 0.1222, 0.3544, 0.4687], ["O", 0.2928, 0.6373, 0.3114], ["O", 0.2088, 0.3989, 0.8675], ["O", 0.5982, 0.388, 0.258], ["O", 0.4469, 0.5386, 0.7879], ["O", 0.9035, 0.5203, 0.8779], ["O", 0.4556, 0.7004, 0.8825], ["O", 0.8254, 0.5495, 0.4337], ["Nb", 0.8712, 0.1737, 0.6581], ["O", 0.3471, 0.2482, 0.8509], ["O", 0.6086, 0.5069, 0.6249], ["O", 0.0562, 0.07, 0.8494], ["Nb", 0.6192, 0.831, 0.6589], ["O", 0.7976, 0.1048, 0.3479], ["Nb", 0.4391, 0.3383, 0.2986], ["O", 0.2057, 0.4978, 0.728], ["O", 0.2806, 0.9137, 0.6132], ["O", 0.9267, 0.7126, 0.8014], ["O", 0.5093, 0.4005, 0.5314], ["Nb", 0.3604, 0.0851, 0.3992], ["O", 0.5457, 0.0961, 0.3696], ["Nb", 0.475, 0.6491, 0.2971], ["O", 0.6681, 0.0846, 0.4627], ["O", 0.6431, 0.1177, 0.5571], ["O", 0.5277, 0.3753, 0.7285], ["O", 0.0811, 0.5729, 0.7918], ["O", 0.8489, 0.7859, 0.3774], ["O", 0.2514, 0.8402, 0.8135], ["O", 0.7697, 0.4758, 0.3366], ["Nb", 0.5581, 0.6854, 0.8313], ["O", 0.8104, 0.3492, 0.7736], ["O", 0.0189, 0.2623, 0.796], ["O", 0.258, 0.2727, 0.7551], ["Ba", 0.823, 0.3164, 0.4089], ["O", 0.988, 0.4022, 0.5026], ["O", 0.431, 0.1815, 0.6428], ["O", 0.6811, 0.1963, 0.6481], ["O", 0.1627, 0.0155, 0.5262], ["O", 0.3972, 0.5669, 0.5812], ["O", 0.0241, 0.9623, 0.2779], ["O", 0.4773, 0.201, 0.4623], ["O", 0.0155, 0.92, 0.6075], ["O", 0.3161, 0.1615, 0.2702], ["O", 0.0887, 0.6316, 0.3868], ["O", 0.0988, 0.3657, 0.4029], ["Ba", 0.7814, 0.488, 0.6829], ["O", 0.5971, 0.5447, 0.4338], ["O", 0.8801, 0.451, 0.5946], ["O", 0.7261, 0.3579, 0.505], ["O", 0.4161, 0.1108, 0.551], ["O", 0.3343, 0.3696, 0.6634], ["O", 0.5225, 0.6846, 0.2356], ["O", 0.6991, 0.1986, 0.2732], ["Nb", 0.837, 0.3171, 0.5509], ["Nb", 0.5118, 0.0485, 0.4941], ["O", 0.8457, 0.4845, 0.211], ["Nb", 0.4395, 0.4265, 0.5979], ["O", 0.896, 0.1945, 0.5871], ["Nb", 0.0374, 0.661, 0.8452], ["Nb", 0.623, 0.0356, 0.322], ["Nb", 0.4338, 0.6972, 0.5257], ["O", 0.5866, 0.5723, 0.3288], ["O", 0.2689, 0.5837, 0.489], ["O", 0.4397, 0.2721, 0.363], ["O", 0.2242, 0.1044, 0.4357], ["Nb", 0.394, 0.839, 0.8493], ["O", 0.9533, 0.3483, 0.6915], ["Nb", 0.7745, 0.3918, 0.2734], ["O", 0.4019, 0.0888, 0.7502], ["O", 0.1188, 0.762, 0.2859], ["Nb", 0.9894, 0.3878, 0.7632], ["Nb", 0.3589, 0.4821, 0.7216], ["Nb", 0.3722, 0.2054, 0.7125], ["O", 0.2095, 0.9377, 0.2053], ["Ba", 0.5845, 0.2677, 0.8278], ["Nb", 0.1164, 0.6135, 0.3221], ["O", 0.7551, 0.8374, 0.8281], ["O", 0.4762, 0.6623, 0.6918], ["O", 0.967, 0.4423, 0.2963], ["O", 0.4885, 0.9125, 0.6508], ["O", 0.0334, 0.8356, 0.8781], ["O", 0.1883, 0.0493, 0.677], ["O", 0.8082, 0.6647, 0.5224], ["O", 0.4289, 0.9687, 0.2777], ["Nb", 0.3196, 0.1951, 0.5041], ["Nb", 0.1977, 0.2493, 0.8265], ["O", 0.7777, 0.8009, 0.6754], ["Nb", 0.6858, 0.509, 0.4909], ["O", 0.342, 0.4317, 0.2901], ["O", 0.2078, 0.7009, 0.8912], ["O", 0.5005, 0.0129, 0.8719], ["Ba", 0.264, 0.8045, 0.7162], ["Ba", 0.8562, 0.935, 0.5313], ["O", 0.7275, 0.0088, 0.6908], ["O", 0.9898, 0.9581, 0.7538], ["Nb", 0.2618, 0.9597, 0.2745], ["O", 0.9973, 0.1648, 0.4735], ["O", 0.9856, 0.104, 0.6685], ["Nb", 0.2181, 0.0356, 0.6016], ["O", 0.587, 0.7389, 0.4921], ["O", 0.4214, 0.8645, 0.5287], ["O", 0.2343, 0.9843, 0.3481], ["O", 0.6343, 0.8307, 0.592], ["O", 0.2781, 0.2349, 0.5764], ["Ba", 0.0068, 0.0686, 0.3766], ["O", 0.2853, 0.3392, 0.4826], ["O", 0.3576, 0.9409, 0.4425], ["O", 0.0066, 0.7548, 0.6922], ["Nb", 0.7313, 0.6011, 0.3808], ["Nb", 0.9427, 0.8894, 0.8174], ["O", 0.5708, 0.8423, 0.324], ["Ba", 0.1106, 0.7168, 0.479], ["Nb", 0.9785, 0.9017, 0.6808], ["O", 0.6285, 0.5641, 0.8597], ["O", 0.498, 0.8118, 0.7969], ["H", 0.2507, 0.0158, 0.1823], ["H", 0.7846, 0.4941, 0.1871], ["H", 0.9574, 0.8624, 0.2765], ["H", 0.0298, 0.9961, 0.244], ["H", 0.1009, 0.9076, 0.9001], ["H", 0.2884, 0.4486, 0.8895], ["H", 0.2011, 0.6319, 0.9154], ["H", 0.7158, 0.5921, 0.877]]}, "structure_after_r2scan": {"lattice_angstrom": [[10.97, 0.0, 0.0], [-5.485, 9.5, 0.0], [0.0, 0.0, 26.67]], "sites_fractional": [["W", 0.197, 0.6945, 0.0459], ["S", 0.8634, 0.3606, 0.9863], ["S", 0.8636, 0.359, 0.1041], ["W", 0.3647, 0.0275, 0.0448], ["S", 0.0294, 0.6929, 0.9871], ["S", 0.0301, 0.694, 0.1047], ["W", 0.1969, 0.1954, 0.0443], ["S", 0.8623, 0.8596, 0.9867], ["S", 0.8645, 0.8615, 0.1046], ["W", 0.3645, 0.5277, 0.0458], ["S", 0.0291, 0.1938, 0.9858], ["S", 0.0309, 0.1942, 0.1038], ["W", 0.5306, 0.8601, 0.0458], ["S", 0.1976, 0.528, 0.9871], ["S", 0.1966, 0.5269, 0.1043], ["W", 0.53, 0.3602, 0.0454], ["S", 0.1966, 0.0266, 0.986], ["S", 0.1976, 0.0295, 0.1024], ["W", 0.697, 0.6939, 0.0463], ["S", 0.3649, 0.3624, 0.9861], ["S", 0.3629, 0.3599, 0.1041], ["W", 0.8637, 0.0273, 0.0453], ["S", 0.5319, 0.6938, 0.9874], ["S", 0.5301, 0.6938, 0.105], ["W", 0.6969, 0.1936, 0.0451], ["S", 0.3646, 0.8602, 0.9869], ["S", 0.364, 0.8615, 0.1045], ["W", 0.8639, 0.5265, 0.0458], ["S", 0.531, 0.1947, 0.9861], ["S", 0.5302, 0.1934, 0.1041], ["W", 0.0295, 0.8597, 0.0453], ["S", 0.6978, 0.5277, 0.9871], ["S", 0.6965, 0.5259, 0.1046], ["W", 0.0298, 0.3601, 0.0451], ["S", 0.6964, 0.0262, 0.9864], ["S", 0.6974, 0.0275, 0.1043], ["Nb", 0.5224, 0.0783, 0.618], ["Nb", 0.1101, 0.3448, 0.4653], ["O", 0.2728, 0.6131, 0.3115], ["O", 0.2131, 0.4028, 0.871], ["O", 0.5796, 0.3627, 0.2568], ["O", 0.4433, 0.551, 0.7925], ["O", 0.8903, 0.5181, 0.8708], ["O", 0.4513, 0.7309, 0.8842], ["O", 0.8064, 0.5297, 0.4315], ["Nb", 0.8768, 0.1765, 0.6566], ["O", 0.3493, 0.254, 0.8508], ["O", 0.612, 0.5153, 0.6217], ["O", 0.0553, 0.0756, 0.8505], ["Nb", 0.6373, 0.8431, 0.6657], ["O", 0.7764, 0.0814, 0.3495], ["Nb", 0.4202, 0.3169, 0.2976], ["O", 0.2143, 0.5066, 0.7299], ["O", 0.2955, 0.9267, 0.6211], ["O", 0.9104, 0.7188, 0.7999], ["O", 0.5014, 0.3971, 0.5305], ["Nb", 0.3461, 0.0718, 0.4005], ["O", 0.5278, 0.0797, 0.3703], ["Nb", 0.4552, 0.6283, 0.2952], ["O", 0.6532, 0.0737, 0.4642], ["O", 0.6381, 0.1119, 0.5584], ["O", 0.5246, 0.3968, 0.7297], ["O", 0.0803, 0.5875, 0.7881], ["O", 0.8352, 0.766, 0.3733], ["O", 0.2368, 0.857, 0.8127], ["O", 0.7473, 0.4508, 0.3359], ["Nb", 0.5499, 0.7069, 0.8334], ["O", 0.8175, 0.3621, 0.7673], ["O", 0.0241, 0.2777, 0.7981], ["O", 0.2596, 0.2795, 0.7562], ["Ba", 0.8049, 0.2983, 0.408], ["O", 0.9769, 0.3944, 0.4986], ["O", 0.4464, 0.1975, 0.6447], ["O", 0.693, 0.2023, 0.6486], ["O", 0.1622, 0.0175, 0.5287], ["O", 0.3968, 0.5726, 0.5794], ["O", 0.0025, 0.9362, 0.2803], ["O", 0.4675, 0.1917, 0.4633], ["O", 0.0253, 0.9107, 0.6104], ["O", 0.2934, 0.1383, 0.2725], ["O", 0.0684, 0.5999, 0.3885], ["O", 0.0877, 0.3452, 0.3988], ["Ba", 0.7828, 0.4969, 0.6823], ["O", 0.5854, 0.5372, 0.4331], ["O", 0.8818, 0.4532, 0.5924], ["O", 0.7151, 0.3515, 0.5059], ["O", 0.4133, 0.1082, 0.5535], ["O", 0.3401, 0.3815, 0.6636], ["O", 0.5007, 0.6634, 0.2333], ["O", 0.6791, 0.1727, 0.2729], ["Nb", 0.832, 0.3145, 0.5501], ["Nb", 0.4989, 0.0384, 0.4968], ["O", 0.8381, 0.4706, 0.2136], ["Nb", 0.4388, 0.4312, 0.5986], ["O", 0.8974, 0.1985, 0.5849], ["Nb", 0.025, 0.667, 0.8411], ["Nb", 0.6032, 0.0144, 0.3227], ["Nb", 0.4172, 0.6842, 0.5211], ["O", 0.5681, 0.5522, 0.3266], ["O", 0.2564, 0.5738, 0.4822], ["O", 0.4229, 0.2571, 0.3631], ["O", 0.2159, 0.101, 0.4375], ["Nb", 0.3822, 0.8599, 0.8489], ["O", 0.9702, 0.3505, 0.6892], ["Nb", 0.7543, 0.367, 0.2733], ["O", 0.4197, 0.1083, 0.7499], ["O", 0.0955, 0.7371, 0.2907], ["Nb", 0.9978, 0.3985, 0.761], ["Nb", 0.3693, 0.4909, 0.7244], ["Nb", 0.3775, 0.216, 0.713], ["O", 0.1886, 0.9148, 0.2077], ["Ba", 0.6018, 0.2996, 0.8288], ["Nb", 0.0955, 0.5852, 0.3235], ["O", 0.7462, 0.8567, 0.8236], ["O", 0.4863, 0.6713, 0.6955], ["O", 0.9448, 0.4143, 0.2984], ["O", 0.5038, 0.9202, 0.653], ["O", 0.0117, 0.8339, 0.878], ["O", 0.1962, 0.0648, 0.6782], ["O", 0.81, 0.6625, 0.5182], ["O", 0.4032, 0.9444, 0.2807], ["Nb", 0.3153, 0.1951, 0.5048], ["Nb", 0.1991, 0.2549, 0.8277], ["O", 0.7875, 0.7994, 0.6839], ["Nb", 0.6781, 0.5044, 0.4898], ["O", 0.3236, 0.4099, 0.2876], ["O", 0.1952, 0.7128, 0.8889], ["O", 0.4908, 0.0355, 0.8693], ["Ba", 0.2799, 0.8052, 0.7183], ["Ba", 0.861, 0.9328, 0.5342], ["O", 0.7409, 0.0204, 0.6974], ["O", 0.0002, 0.9728, 0.755], ["Nb", 0.2364, 0.9343, 0.2769], ["O", 0.9871, 0.1553, 0.4724], ["O", 0.9826, 0.0948, 0.6618], ["Nb", 0.2244, 0.04, 0.6036], ["O", 0.5807, 0.7348, 0.4935], ["O", 0.411, 0.8526, 0.5305], ["O", 0.2149, 0.9683, 0.351], ["O", 0.6701, 0.8532, 0.6005], ["O", 0.2795, 0.2359, 0.5789], ["Ba", 0.9967, 0.0574, 0.3761], ["O", 0.273, 0.3344, 0.4855], ["O", 0.3421, 0.9303, 0.4456], ["O", 0.0215, 0.7612, 0.6957], ["Nb", 0.7125, 0.5826, 0.3782], ["Nb", 0.9338, 0.8991, 0.8171], ["O", 0.5505, 0.821, 0.3224], ["Ba", 0.0859, 0.6952, 0.4774], ["Nb", 0.9877, 0.9041, 0.684], ["O", 0.6218, 0.5938, 0.8667], ["O", 0.4802, 0.8234, 0.7961], ["H", 0.2143, 0.9823, 0.1808], ["H", 0.7827, 0.4918, 0.1907], ["H", 0.9336, 0.8371, 0.2834], ["H", 0.9983, 0.9622, 0.246], ["H", 0.0852, 0.9101, 0.8971], ["H", 0.2918, 0.4415, 0.8939], ["H", 0.1978, 0.6397, 0.9085], ["H", 0.7099, 0.6209, 0.8833]]}, "definitions": "The barrier for holes is the channel's valence edge less the insulator's, and that for electrons is the insulator's conduction edge less the channel's. By our own rule, the glass's valence edge passes over one filled level for every 20 anions, which in oxides usually puts it 0.2 to 0.7 eV under the highest, and with nitrogen can put it further. Its conduction edge passes over up to as many empty levels that are spread over fewer than ten atoms.", "run_times": ["r²SCAN and HSE06 on the channel in our DFT code, 2 runs (3 to 12 atoms): 22 to 28 s each on 16 vCPUs (AMD EPYC, Intel Xeon).", "melt, quench and vibrations of the glass with PET-MAD, 6 runs (96 atoms): 2,030 to 2,293 s each on 4 vCPUs (AMD EPYC).", "r²SCAN relaxation of the glass in our DFT code, 6 runs (96 atoms): 212 to 888 s each on 16 vCPUs (AMD EPYC, Intel Xeon).", "levels of the glass in our DFT code, once with HSE06 and twice with dielectric-dependent PBE0, 6 runs (96 atoms): 299 to 425 s each on 16 vCPUs (AMD EPYC).", "melt and quench of the film with PET-MAD, 16 runs (124 atoms): 1,020 to 2,087 s each on 4 vCPUs (AMD EPYC, Intel Xeon).", "relaxation of the sheet on the film with PET-MAD and D3, 16 runs (160 atoms): 394 to 878 s each on 4 vCPUs (AMD EPYC).", "r²SCAN+rVV10 relaxation of the stack in our DFT code, 16 runs (160 atoms): 66 to 257 s each on 16 vCPUs (AMD EPYC, Intel Xeon)."]}